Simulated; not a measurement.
{"material": "amorphous Ge₂₉In₁₉As₁₀Te₄₂", "family": "selector and phase-change alloys", "design": {"base": "Te", "second": "In", "second_percent": 19, "third": "Ge", "third_percent": 29, "fourth": "As", "fourth_percent": 10}, "nominal_atomic_percent": {"As": 10.0, "Ge": 29.0, "In": 19.0, "Te": 42.0}, "method": "One cell of this glass, which learned potentials quenched from the melt and DFT then relaxed. One cell's values scatter about the glass's. The melts were cooled under a load, which was chosen to bring six trial glasses near their measured densities. So fast a quench leaves more disorder than a real glass has, and the composition may really crystallise or unmix. VASP then calculated the cells in r²SCAN+rVV10 at one k-point, without spin. A cell counts as relaxed if no force is over 0.15 eV/Å. A learned potential proposes how the ions follow a strain or a field, and directions in which it slides are pinned. That can leave one cell's modulus a fifth too high. The moduli are Voigt's averages, an upper bound. Neighbours are counted within 0.4 Å of the sum of their covalent radii but not across four-membered rings, and their means are over the atoms. The mean bond length averages each kind of bond's median. The formation energy is from the elements' crystals and molecules, whose runs had their own cutoff and k-meshes, with no correction. The electrons' responses are plain r²SCAN's. The spectrum is of independent electrons on a finer mesh, with the empty bands raised by HSE06's shift. Tauc's line is fitted where α is 100,000 to 400,000 per cm. The index is at 1550 nm, from that spectrum alone. The index leaves out the defects' absorption, below the Tauc gap or under 0.25 eV in r²SCAN. A nearly gapless cell's index can be a fifth from the others'.", "check_against_measurements": {"summary": "Against measurements on chalcogenide films and glasses, this method's mean error, and its root-mean-square error in a change, were: density 3% low and 4% (32 cases, and 1 with no value); Young's modulus 14% low and 20% (32 cases); index 7% high and 11% (18 cases); dielectric constant κ 4% high and 24% (8 cases, and 2 with no value); Tauc gap 22% low and 29% (27 cases). Over amorphous materials of all sorts, they were 1% high and 2% for 50 bond lengths, and 1% high and 13% for 53 coordination numbers. Between like materials the Tauc gap did no better than predicting no change. There were too few cases to judge dielectric constant κ. No formation energy or thermal conductivity was compared.", "properties": {"density": {"bar": "met", "least_change_taken_as_resolved": "10%"}, "Young's modulus": {"bar": "missed, with an error in a change of 20%, against a bar of 13% and 44% for predicting no change", "least_change_taken_as_resolved": "22%"}, "refractive index": {"bar": "missed, with an error in a change of 11%, against a bar of 3.5% and 22% for predicting no change", "least_change_taken_as_resolved": "13%"}, "mean bond length": {"bar": "missed, with an error in a change of 2.7% among films, against a bar of 2% and 22% for predicting no change", "least_change_taken_as_resolved": "4%"}, "mean coordination number": {"bar": "missed, with an error in a change of 13% (15% among films), against a bar of 10% and 69% for predicting no change", "least_change_taken_as_resolved": "17%"}}, "failed": {"Tauc gap, between like materials": "an error in a change of 29%, against a bar of 9% and 24% for predicting no change"}}, "atoms_in_the_cell": {"As": 10, "Ge": 28, "In": 18, "Te": 41}, "density_g_per_cm3": 5.584, "youngs_modulus_gpa": 32.077, "mean_coordination": 3.361, "mean_bond_length_angstrom": 2.748, "formation_energy_ev_per_atom": -0.069, "refractive_index": 4.466, "tauc_gap_ev": 0.458, "bulk_modulus_gpa": 25.733, "shear_modulus_gpa": 12.411, "hse06_gap_between_levels_at_gamma_ev": 0.625, "failures": ["It gave no response to a field. Its gap in r²SCAN is under 0.25 eV, which is too narrow for a finite field."], "structure_from_the_learned_potential": {"cubic_cell_side_angstrom": 14.331, "positions_angstrom": {"As": [[8.56, 12.014, 0.562], [0.556, 7.65, 2.05], [0.676, 6.98, 13.058], [11.916, 8.221, 3.782], [10.637, 9.072, 0.438], [9.791, 8.302, 5.008], [11.055, 12.286, 2.625], [8.139, 9.586, 3.719], [12.941, 12.601, 10.95], [12.349, 12.254, 13.351]], "Ge": [[11.349, 4.374, 7.746], [9.044, 11.893, 4.099], [7.255, 9.246, 10.767], [7.034, 6.025, 1.035], [9.174, 2.721, 12.285], [5.048, 11.413, 8.86], [4.492, 2.096, 3.26], [10.754, 13.635, 10.229], [0.219, 10.135, 1.633], [2.405, 7.434, 0.399], [12.9, 13.18, 4.012], [12.072, 10.058, 2.215], [10.34, 2.913, 1.945], [11.479, 0.224, 13.823], [8.417, 6.981, 7.731], [13.363, 10.417, 9.685], [12.837, 13.099, 6.534], [8.308, 9.611, 1.147], [7.923, 13.64, 9.255], [1.562, 6.96, 10.76], [1.894, 4.541, 10.346], [3.843, 9.286, 13.796], [8.076, 0.933, 5.38], [0.062, 0.635, 2.882], [3.162, 9.554, 7.759], [1.935, 6.885, 3.954], [1.254, 11.055, 8.657], [10.207, 11.039, 13.366]], "In": [[13.452, 7.628, 9.752], [6.312, 9.205, 5.744], [11.902, 3.17, 5.43], [1.899, 0.46, 11.489], [6.136, 12.324, 13.959], [5.105, 13.022, 5.341], [5.472, 5.683, 11.184], [5.538, 5.26, 4.8], [4.729, 1.149, 11.314], [1.69, 4.249, 4.312], [13.52, 9.299, 5.557], [9.361, 5.727, 4.348], [3.072, 4.908, 0.052], [1.693, 10.886, 13.309], [0.069, 1.06, 9.379], [3.402, 13.493, 1.27], [10.147, 7.332, 12.637], [10.412, 4.242, 10.264]], "Te": [[1.367, 3.365, 12.596], [5.729, 4.335, 13.658], [9.914, 9.781, 11.042], [2.645, 11.942, 10.666], [2.97, 14.28, 3.939], [5.71, 6.823, 7.11], [0.124, 2.05, 5.23], [6.727, 8.536, 13.607], [11.827, 4.898, 3.208], [7.443, 1.803, 10.324], [10.435, 1.138, 4.098], [9.372, 5.187, 14.294], [8.13, 6.291, 10.383], [8.782, 4.394, 6.842], [11.747, 1.519, 11.517], [4.405, 7.158, 3.094], [9.156, 13.028, 6.508], [5.39, 0.711, 14.321], [1.373, 7.697, 6.441], [1.086, 13.638, 14.039], [7.426, 4.046, 3.107], [11.739, 6.987, 7.564], [3.967, 8.071, 10.927], [12.311, 5.778, 11.712], [8.935, 0.672, 14.159], [2.268, 2.925, 1.857], [4.575, 10.924, 1.595], [1.048, 13.352, 7.317], [11.768, 0.645, 8.079], [7.553, 10.306, 8.073], [13.719, 9.26, 12.836], [11.893, 10.784, 7.445], [12.761, 1.952, 1.016], [4.267, 3.784, 9.531], [0.574, 11.35, 4.089], [0.249, 3.797, 8.497], [3.946, 3.19, 5.737], [5.274, 13.998, 7.975], [6.517, 12.004, 11.12], [3.871, 10.487, 5.277], [7.102, 13.572, 3.358]]}}, "structure_relaxed_by_dft": {"cubic_cell_side_angstrom": 14.419, "positions_angstrom": {"As": [[8.742, 12.224, 0.528], [0.502, 7.619, 2.093], [0.546, 7.006, 13.229], [11.942, 8.141, 3.854], [10.484, 9.101, 0.515], [9.767, 8.144, 5.067], [11.101, 12.267, 2.754], [8.234, 9.653, 3.853], [13.07, 12.657, 10.952], [12.51, 12.224, 13.356]], "Ge": [[11.329, 4.397, 7.761], [9.18, 11.92, 4.357], [7.472, 9.314, 10.613], [7.232, 5.908, 1.016], [9.54, 2.706, 12.304], [4.744, 11.673, 9.144], [4.505, 2.142, 3.25], [10.863, 13.794, 10.297], [0.049, 10.097, 1.822], [2.363, 7.596, 0.382], [12.985, 13.2, 4.071], [11.979, 9.996, 2.275], [10.378, 2.692, 1.966], [11.711, 0.138, 13.833], [8.651, 7.186, 7.59], [13.478, 10.479, 9.69], [12.971, 13.186, 6.599], [8.095, 9.795, 1.189], [7.718, 13.98, 9.317], [1.44, 6.976, 10.91], [1.886, 4.583, 10.491], [3.759, 9.432, 13.716], [8.097, 1.105, 5.301], [0.042, 0.517, 2.867], [3.23, 9.558, 7.729], [1.896, 6.899, 4.017], [1.298, 11.106, 8.634], [10.312, 11.062, 13.456]], "In": [[13.421, 7.708, 9.89], [6.421, 9.359, 5.845], [12.009, 3.251, 5.435], [2.053, 0.428, 11.437], [6.322, 12.528, 13.943], [5.352, 13.215, 5.482], [5.538, 6.116, 11.522], [5.578, 5.297, 4.817], [4.702, 1.488, 11.382], [1.71, 4.233, 4.379], [13.493, 9.284, 5.646], [9.322, 5.566, 4.338], [3.05, 5.051, 0.099], [1.468, 10.861, 13.913], [0.207, 1.077, 9.391], [3.503, 13.626, 1.235], [9.74, 7.348, 12.694], [10.399, 4.402, 10.313]], "Te": [[1.403, 3.355, 12.727], [5.705, 4.384, 13.785], [10.086, 9.928, 11.083], [2.637, 11.944, 10.769], [3.122, 14.344, 3.967], [5.837, 6.917, 7.083], [0.106, 1.995, 5.193], [7.005, 8.314, 13.449], [11.784, 4.835, 3.059], [7.452, 1.994, 10.504], [10.56, 1.097, 4.24], [9.508, 4.916, 14.295], [8.141, 6.36, 10.236], [8.815, 4.18, 6.821], [12.113, 1.494, 11.597], [4.351, 7.164, 3.134], [8.943, 13.227, 6.719], [5.474, 0.801, 14.349], [1.329, 7.733, 6.553], [1.185, 13.787, 14.05], [7.376, 3.915, 3.066], [11.751, 7.063, 7.627], [3.738, 8.192, 10.698], [12.192, 5.976, 11.847], [9.127, 0.561, 14.047], [2.26, 2.99, 1.86], [4.718, 11.036, 1.396], [1.11, 13.43, 7.33], [11.943, 0.678, 8.129], [8.161, 10.032, 8.0], [13.703, 9.288, 12.885], [11.96, 10.911, 7.492], [12.85, 1.913, 1.043], [4.352, 4.054, 9.82], [0.544, 11.321, 4.184], [0.328, 3.81, 8.572], [4.006, 3.199, 5.782], [5.061, 14.245, 8.154], [6.628, 12.045, 11.107], [4.027, 10.699, 5.326], [7.258, 13.509, 3.329]]}}, "run_times": ["melt and quench on a learned NEP in LAMMPS, and an anneal on PET-MAD-S 1.6, 6 runs (97 to 103 atoms): 942 to 1,243 s each on 4 vCPUs (AMD EPYC).", "r²SCAN+rVV10 relaxation in VASP, 6 runs (97 to 103 atoms): 496 to 2,114 s each on 16 vCPUs (AMD EPYC, Intel Xeon).", "r²SCAN response to a field in VASP, with no result: 90 s on 16 vCPUs (AMD EPYC).", "r²SCAN+rVV10 elastic constants in VASP, 6 runs (97 to 103 atoms): 616 to 1,157 s each on 16 vCPUs (AMD EPYC, Intel Xeon).", "HSE06 levels in VASP, 4 runs (97 to 103 atoms): 142 to 275 s each on 16 vCPUs (AMD EPYC, Intel Xeon).", "r²SCAN optical spectrum in VASP, 4 runs (97 to 103 atoms): 495 to 608 s each on 16 vCPUs (AMD EPYC).", "r²SCAN response to a field in VASP, 3 runs (97 to 103 atoms): 2,502 to 4,949 s each on 16 vCPUs (AMD EPYC).", "r²SCAN+rVV10 force constants in VASP, 3 runs (97 to 103 atoms): 643 to 762 s each on 16 vCPUs (AMD EPYC, Intel Xeon)."]}